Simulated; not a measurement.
{"formula": "Li4YPu3S8", "space_group": "R-3m", "property": "refractive index and optical absorption", "method": {"name": "r²SCAN by independent particles, moved to HSE06's gap, without excitons, local fields, phonons or spin–orbit coupling", "program": "dft", "known_error": "We have no test on magnets, and in our tests on 54 other crystals with direct gaps over 1.2 eV, it missed the refractive index measured below the gap by 3% on average."}, "notes": ["Spin–orbit coupling, which is left out, splits a partly filled f shell, and may change the gap and this spectrum markedly.", "The onsets share the error of HSE06's gap. We have no test on such magnets, and in our tests on four magnetic dioxides of actinides HSE06 missed the measured gap by 0.3 eV on average.", "Coordinates of k are in the reciprocal axes of the conventional cell.", "The remaining notes are on the crystal's structure and ground state.", "A partly filled 5f shell has several states in r²SCAN, and a calculation can end in one that is up to 0.1 eV per atom above the lowest, with another gap and another ranking of the magnetic orders.", "r²SCAN puts the filled 5f levels of plutonium too high and the empty ones too low, so the real gap may be much wider than r²SCAN's.", "With spin–orbit coupling a gap in r²SCAN is usually too narrow, so it needn't be nearer the real one than the gap without.", "r²SCAN can choose the wrong magnetic order, or give one to a crystal that really has none."], "caution": "Some of these results are doubtful; see the notes after them.", "structure": {"cell": {"a": 7.979, "c": 18.493}, "sites": [["Li", "3a", 0, 0, 0], ["Li", "9e", 0.5, 0, 0], ["Y", "3b", 0, 0, 0.5], ["Pu", "9d", 0.5, 0, 0.5], ["S", "6c", 0, 0, 0.2511], ["S", "18h", 0.1644, 0.8356, 0.5837]], "relaxed_in": "r²SCAN", "starting_structure": "a calculated one from the Alexandria database"}, "values": {"refractive_index_at_long_wavelengths": 2.42, "electronic_permittivity": 5.87, "refractive_index_at_589_nm": 2.84, "refractive_index_at_589_nm_by_polarisation": {"across c": 3.02, "along c": 2.48}, "birefringence_at_long_wavelengths": 0.255, "birefringence_at_589_nm": 0.536, "abbe_number": null, "onset_of_direct_absorption_at_1_per_μm_eV": 2.12, "onset_above_band_gap_eV": 0.1, "onset_of_direct_absorption_at_10_per_μm_eV": 2.69, "direct_absorption_at_589_nm_per_μm": 0, "efficiency_of_an_ideal_solar_cell_0.5_μm_thick_by_direct_absorption_percent": 18.8}, "ground_state": {"method": "r²SCAN", "program": "dft", "energy_above_hull_meV_per_atom": 7, "magnetic_order": "ferromagnetic"}, "notes_on_the_results": {"notes": ["Every transition is moved up by 1.38 eV, which makes the least direct gap 2.12 eV, as in HSE06. The band gap in HSE06 is 2.01 eV, and without phonons nothing is absorbed between the two. The calculated cell is nearly 4 copies of a smaller one, whose bands it folds together, so the least direct gap here may be an indirect gap of that smaller cell.", "The transition across r²SCAN's least direct gap, at a point near k = (0.28, 0, 0.6) in this cell's folded zone, is forbidden or nearly so: its Kane energy 2|p|²/m is under 0.01 eV. The first transition at that point whose mean Kane energy is 1 eV or more lies 2.25 eV higher.", "Up to 9 eV, the mean ε₂, smoothed by 0.1 eV, has peaks of 4.5 at 3.0 eV, 2.7 at 4.5 eV and 5.8 at 5.8 eV.", "The mean index rises by 0.0631 from 656 to 486 nm, for an Abbe number of 29.3, which doesn't count, since the crystal absorbs at or near those wavelengths.", "The mean indices, the absorption, its onsets and the efficiency are from n and k averaged over the three principal polarisations, whose permittivities are the eigenvalues of the complex tensor. The electronic permittivity is the mean of those eigenvalues in the static limit, and so needn't be the mean index squared.", "Sunlight (AM1.5G) offers 14.4 mA/cm² above the band gap of 2.01 eV, of which a film 500 nm thick on a mirror, with no reflection at its front, absorbs 12.0 by direct transitions. With only the radiative loss of a perfect absorber with that gap, a film's efficiency would be 18.8%. That is as uncertain as the absorption near the edge.", "The shift exceeds the gap that it corrects, so the strength of the absorption near the edge is uncertain. Where that absorption is strong, the index is uncertain too, even at long wavelengths. In a magnet one shift for all transitions is crude, and those within an ion's own shell, which colour many such crystals, are missing. With Pu, spin–orbit coupling could lower the edge by anything from almost nothing to about 1.2 eV, and no value from this spectrum is corrected for that. If p, d or f levels of Pu form a band edge, spin–orbit coupling mixes them, which can brighten a weak or forbidden transition, though not one that parity forbids. r²SCAN misplaces the f levels of Pu, so the transitions from or to them are unreliable.", "The remaining notes are on the crystal's structure and ground state.", "The ground state's moments on plutonium are the spins alone, without the orbital moments that spin–orbit coupling brings. The real moments on plutonium, and their order, may be quite different, or they may vanish."]}, "run_times": {"this_property": ["HSE06 single point with band energies, 2 runs (16 atoms, 3×3×3 k-mesh, bands at 9 k-points, spin-polarised): 6.0 to 9.8 min each on 16 vCPUs (Intel Xeon).", "PBEsol+U single point, 2 runs (16 atoms, 2×2×2 k-mesh, spin-polarised): 14 to 28 s each on 4 vCPUs (Intel Xeon).", "PBEsol+U search for the lowest filling of the orbitals (16 atoms, 2×2×2 k-mesh, spin-polarised, light settings): 82 s on 4 vCPUs (Intel Xeon).", "r²SCAN single point with independent-particle optics, 2 runs (16 atoms, 128 k-points, spin-polarised): 21 s (1 k-point for the optics, 64 empty bands) and 16 min (106 empty bands, k·p interpolation between the k-points) on 16 vCPUs.", "Together these used 8.6 vCPU-hours."]}}